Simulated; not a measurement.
{"formula": "LuCoI", "space_group": "P-3m1", "property": "band gap", "method": {"name": "HSE06, without phonons or spin–orbit coupling", "program": "dft", "known_error": "In our tests HSE06 left no gap in two magnets that are measured to have one of about 1 eV or more."}, "notes": ["The calculation keeps the crystal's symmetry, so it could miss a gap that needs orbitals or charges to order, or atoms to pair.", "The remaining notes are on the crystal's structure and ground state.", "Without a U, r²SCAN+rVV10 can turn an insulating oxide or halide with moments into a metal.", "r²SCAN+rVV10 can give a metal moments that are too large, or that the real one lacks, and can choose the wrong order."], "caution": "The crystal's structure or ground state is in some doubt; see the notes after the results.", "structure": {"cell": {"a": 3.922, "c": 11.356}, "sites": [["Lu", "2c", 0, 0, 0.1595], ["Co", "2d", "1/3", "2/3", 0.007], ["I", "2d", "1/3", "2/3", 0.6558]], "relaxed_in": "r²SCAN+rVV10", "starting_structure": "a calculated one from the Open Quantum Materials Database"}, "values": {"band_gap_eV": 0.0}, "ground_state": {"method": "r²SCAN+rVV10", "program": "dft", "energy_above_hull_meV_per_atom": 0, "band_gap_eV": 0.0, "band_gap_with_spin_orbit_eV": 0.0, "magnetic_order": "ferromagnetic", "kind_of_order_is_decided_in_this_method": false}, "notes_on_the_results": {"notes": ["Neither spin has a gap at the Fermi level in HSE06.", "The remaining notes are on the crystal's structure and ground state.", "The magnetic order is undecided, since the lowest states are too close to rank with confidence."]}, "run_times": {"this_property": ["HSE06 single point with band energies, 2 runs (6 atoms, 144 k-points, bands at 2 k-points, spin-polarised): 40 s to 1.9 min each on 16 vCPUs.", "PBEsol+U single point, 3 runs (6 atoms, 36 k-points, spin-polarised): 6 to 12 s each on 4 vCPUs (Intel Xeon), summing to 24 s.", "PBEsol+U search for the lowest filling of the orbitals (6 atoms, 36 k-points, spin-polarised, light settings): 97 s on 4 vCPUs (Intel Xeon).", "Together these used 49 vCPU-minutes."]}}